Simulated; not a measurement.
{"material": "P6₃/mmc Co(10-11) on Pm-3m ZrRu(110)", "family": "joints between two conductors", "design": {"substrate": "ZrRu", "film": "Co", "fit": 1}, "method": "One abrupt interface between two stoichiometric slabs in vacuum, at 0 K, with the film strained to the substrate. Each crystal was relaxed beforehand in r²SCAN+rVV10 in VASP. The learned potential PET-MAD ranked its faces and endings, and with D3 chose the arrangement, and but for a ferromagnet set the film's thinning and inner displacements and each slab's far face, which DFT holds as they are. r²SCAN+rVV10 in our DFT code (PAW, 480 eV, dipole correction) relaxed up to 6 Å on each side of the interface, and the same atoms of each slab alone, for up to three pairs of endings. The values are those of the pair with the highest work of separation less what its two cuts cost in the potential.", "check_against_measurements": {"summary": "The works were compared with published values for 30 pairs. The 6 pairs of solid elements, whose values rest on estimated surface energies, were 0.27 J/m² off (root mean square), but the 24 of a metal on a carbide, nitride or boride, mostly measured as liquid drops and then raised by 28% (the median by which the solid metals' calculated surface energies exceed their liquids' measured surface tensions), were 1.3 J/m² too high on average, and their differences hardly beat predicting none (1.15 against 1.26 J/m²). The work functions of 41 faces, nearly all of elements, were 0.31 eV off, and 0.11 eV too low on average. Works between other compounds, and the distance, are unchecked. About a fifth of the library was added after this comparison: most of its magnets, ordered alloys and semimetals, every crystal of over 24 atoms, and those with Pr, Nd or a noble gas.", "properties": {"work of separation": {"bar": "missed, with an error in a change of 1.18 J/m², against a bar of 0.45 and 1.44 for predicting no change", "least_change_taken_as_resolved": "1.45 J/m²"}, "contact potential": {"bar": "missed, with an error in a change of 0.41 eV, against a bar of 0.30 and 0.82 for predicting no change", "least_change_taken_as_resolved": "0.45 eV"}}}, "warnings": ["Nothing tests whether the two crystals would react, or whether this interface could be grown. Other faces, endings or oxygen contents can give very different values."], "substrate": {"formula": "ZrRu", "space_group": "Pm-3m", "lattice_lengths_A": [3.254, 3.254, 3.254], "face": "(110)", "cells_in_the_ending": 1, "outer_planes_before_relaxing": "ZrRu, ZrRu at 2.3 Å", "bare_work_function_eV": 4.29}, "film": {"formula": "Co", "space_group": "P6_3/mmc", "lattice_lengths_A": [2.466, 2.466, 4.003], "face": "(10-11)", "cells_in_the_ending": 1, "outer_planes_before_relaxing": "Co, Co at 0.3 Å, Co at 1.9 Å, Co at 2.2 Å", "bare_work_function_eV": 4.87}, "fit": "4 cells of Co(10-11) on 3 of ZrRu(110), with [01-1-1] along [1-11], in 44.9 Å² and 86 atoms; the film is strained by +5.0% and −4.3% in the plane and −0.3% along its normal", "values": {"work_of_separation_J_per_m2": 4.5, "shortest_distance_across_A": 2.54, "contact_potential_eV": 0.58}, "standard_errors": {}, "definitions": {"work_of_separation_J_per_m2": "The energy to part the interface into two relaxed slabs, with the film still strained.", "shortest_distance_across_A": "The shortest distance between an atom of the substrate and one of the film.", "contact_potential_eV": "The film's work function less the substrate's, on the bare faces that join."}, "search": ["the learned potential PET-MAD, with D3's dispersion, relaxed 32 placings, and has a work of separation of 5.21 J/m² for this one", "ZrRu ends, before relaxing and in one cell of its face, in ZrRu, ZrRu at 2.3 Å", "Co ends, before relaxing and in one cell of its face, in Co, Co at 0.3 Å, Co at 1.9 Å, Co at 2.2 Å", "the potential has no spin, and was given Ni in place of Co", "in the search, ferromagnetic Co kept its bulk's structure throughout"], "other_endings": [], "bonding": "shortest distance across 2.54 Å (Co–Ru, the film's atom first); contacts within 1.17 times their covalent radii and 0.7 Å of both atoms' shortest: Co–Ru 22.3 per nm² at 2.54–3.16 Å, Co–Zr 22.3 per nm² at 2.58–3.11 Å", "structure": {"cell_A": [[3.254, 4.602, 0.0], [-6.508, 4.602, 0.0], [0.0, 0.0, 36.0]], "symbols": "Zr Ru Zr Ru Zr Ru Zr Ru Zr Ru Zr Ru Zr Ru Zr Ru Zr Ru Zr Ru Zr Ru Zr Ru Zr Ru Zr Ru Zr Ru Co Co Co Co Co Co Co Co Co Co Co Co Co Co Co Co Co Co Co Co Co Co Co Co Co Co Co Co Co Co Co Co Co Co Co Co Co Co Co Co Co Co Co Co Co Co Co Co Co Co Co Co Co Co Co Co", "substrate_atoms": 30, "positions_from_the_learned_potential_A": [[-3.25, 4.6, 6.58], [-1.62, 6.9, 6.83], [-3.25, 6.9, 8.89], [-1.63, 4.6, 8.91], [-3.25, 4.6, 11.23], [-1.63, 6.9, 11.23], [-3.26, 6.89, 13.55], [-1.62, 4.61, 13.52], [-3.22, 4.54, 15.87], [-1.68, 6.94, 15.72], [-6.5, 4.6, 6.58], [-4.87, 6.9, 6.83], [0.01, 2.3, 8.89], [-4.88, 4.6, 8.91], [0.0, 0.0, 11.23], [1.63, 2.3, 11.23], [0.01, 2.3, 13.55], [-4.88, 4.6, 13.51], [3.19, 4.53, 15.88], [-4.9, 6.87, 15.76], [0.01, 4.6, 6.58], [-1.62, 2.3, 6.83], [-3.25, 2.3, 8.89], [1.63, 4.6, 8.91], [0.0, 4.6, 11.23], [-1.63, 2.3, 11.23], [0.0, 6.9, 13.57], [1.62, 4.6, 13.53], [0.01, 4.58, 15.96], [-1.54, 2.33, 15.72], [-2.14, 1.93, 29.42], [2.53, 4.4, 29.11], [1.44, 2.95, 27.54], [1.22, 5.42, 27.23], [2.57, 3.97, 25.67], [-0.91, 1.84, 25.35], [1.26, 4.99, 23.79], [-2.22, 2.86, 23.47], [-0.87, 1.4, 21.91], [1.35, 3.88, 21.6], [-2.18, 2.42, 20.03], [2.48, 4.9, 19.72], [1.39, 3.44, 18.15], [1.17, 5.92, 17.84], [-1.32, 6.53, 29.42], [0.09, 4.4, 29.11], [-1.0, 2.95, 27.54], [-1.22, 5.42, 27.23], [0.13, 3.97, 25.67], [-0.09, 6.44, 25.35], [-1.19, 4.99, 23.79], [-1.4, 7.46, 23.47], [-0.06, 6.01, 21.91], [-1.09, 3.88, 21.6], [-1.37, 7.03, 20.03], [0.04, 4.9, 19.72], [-1.05, 3.44, 18.15], [-1.27, 5.92, 17.84], [-3.76, 6.53, 29.42], [-2.35, 4.4, 29.11], [-3.45, 2.95, 27.54], [-3.66, 5.42, 27.23], [-2.32, 3.97, 25.67], [-2.53, 6.44, 25.35], [-3.63, 4.99, 23.79], [-3.84, 7.46, 23.47], [-2.5, 6.01, 21.91], [-3.53, 3.88, 21.6], [-3.81, 7.03, 20.03], [-2.4, 4.9, 19.72], [-3.49, 3.44, 18.15], [-3.71, 5.92, 17.84], [0.31, 1.93, 29.42], [-4.79, 4.4, 29.11], [-2.63, 7.55, 27.54], [0.4, 0.82, 27.23], [-4.76, 3.97, 25.67], [-4.97, 6.44, 25.35], [-6.07, 4.99, 23.79], [0.22, 2.86, 23.47], [-4.94, 6.01, 21.91], [-2.71, 8.48, 21.6], [0.26, 2.42, 20.03], [-4.84, 4.9, 19.72], [-2.68, 8.05, 18.15], [0.36, 1.31, 17.84]], "relaxed_positions_A": [[-3.25, 4.6, 6.58], [-1.62, 6.9, 6.83], [-3.25, 6.9, 8.89], [-1.63, 4.6, 8.91], [-3.25, 4.6, 11.23], [-1.63, 6.9, 11.23], [-3.26, 6.92, 13.54], [-1.63, 4.63, 13.51], [-3.26, 4.7, 15.85], [-1.58, 7.0, 15.79], [-6.5, 4.6, 6.58], [-4.87, 6.9, 6.83], [0.01, 2.3, 8.89], [-4.88, 4.6, 8.91], [0.0, 0.0, 11.23], [1.63, 2.3, 11.23], [-0.02, 2.31, 13.54], [-4.89, 4.62, 13.5], [3.21, 4.59, 15.84], [-4.97, 6.91, 15.76], [0.01, 4.6, 6.58], [-1.62, 2.3, 6.83], [-3.25, 2.3, 8.89], [1.63, 4.6, 8.91], [0.0, 4.6, 11.23], [-1.63, 2.3, 11.23], [-0.0, 6.93, 13.54], [1.61, 4.61, 13.51], [-0.03, 4.61, 15.85], [-1.66, 2.33, 15.81], [-1.82, 1.71, 29.71], [2.85, 4.18, 29.4], [1.76, 2.73, 27.84], [1.54, 5.2, 27.52], [2.89, 3.75, 25.96], [-0.59, 1.62, 25.64], [1.58, 4.77, 24.08], [-1.9, 2.64, 23.77], [-0.42, 1.27, 22.07], [1.48, 3.7, 21.9], [-1.88, 2.43, 20.11], [2.27, 4.78, 19.95], [1.46, 3.58, 18.1], [0.66, 5.89, 18.05], [-1.0, 6.31, 29.71], [0.41, 4.18, 29.4], [-0.69, 2.73, 27.84], [-0.9, 5.2, 27.52], [0.44, 3.75, 25.96], [0.23, 6.22, 25.64], [-0.87, 4.77, 24.08], [-1.08, 7.24, 23.77], [0.39, 5.88, 22.08], [-0.97, 3.67, 21.9], [-1.08, 7.0, 20.1], [-0.19, 4.77, 19.99], [-1.06, 3.59, 18.1], [-1.84, 5.86, 18.05], [-3.44, 6.31, 29.71], [-2.03, 4.18, 29.4], [-3.13, 2.73, 27.84], [-3.34, 5.2, 27.52], [-2.0, 3.75, 25.96], [-2.21, 6.22, 25.64], [-3.31, 4.77, 24.08], [-3.52, 7.24, 23.77], [-2.06, 5.87, 22.07], [-3.42, 3.68, 21.9], [-3.51, 7.03, 20.11], [-2.66, 4.77, 19.98], [-3.5, 3.48, 18.11], [-4.27, 5.89, 18.1], [0.63, 1.71, 29.71], [-4.47, 4.18, 29.4], [-2.31, 7.33, 27.84], [0.72, 0.6, 27.52], [-4.44, 3.75, 25.96], [-4.65, 6.22, 25.64], [-5.75, 4.77, 24.08], [0.54, 2.64, 23.77], [-4.49, 5.89, 22.09], [-2.6, 8.28, 21.92], [0.56, 2.45, 20.09], [-5.09, 4.77, 19.98], [-2.64, 8.12, 18.14], [-0.15, 1.41, 18.02]], "largest_force_eV_per_A": 0.068}, "run_times": ["structure search with the learned potential PET-MAD and D3 (86 atoms): 130 s on 16 vCPUs (AMD EPYC).", "r²SCAN+rVV10 relaxation of a slab in our DFT code, 4 runs (30 to 86 atoms): 38 to 2,672 s each on 16 vCPUs (AMD EPYC, Intel Xeon).", "r²SCAN+rVV10 single point of a slab in our DFT code, 3 runs (30 to 86 atoms): 29 to 621 s each on 16 vCPUs (AMD EPYC, Intel Xeon)."]}